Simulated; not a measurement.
{"formula": "Pr3Si2", "space_group": "P4/mbm", "property": "relaxed structure and formation energy", "method": {"name": "r²SCAN", "program": "our DFT code", "known_error": "On compounds of trivalent lanthanides with 4f in the core in our tests, it missed measured volumes by 1.5% and five formation enthalpies by 0.1 eV per atom on average. Its competing phases and elements may have used one too. Put on one zero, their energies agreed within 0.13 meV per atom in nine of ten, but about one magnetic run in fifty ended in another state."}, "notes": ["A learned potential took the relaxation's first steps, and DFT finished it. No distortion of lower symmetry was looked for, except any that an order of spins or orbitals brings, so the crystal may be unstable against one.", "The hull is built from a list of measured and predicted phases of these elements, in the same method. Most of those were relaxed by a learned potential and then loosely by DFT, which in a few left the potential's cell as it was.", "The states at the Fermi level are averaged over about 0.1 eV.", "A label such as Pr1 counts that element's sites, in the structure's order.", "The formation energy is relative to double hcp Pr and diamond Si.", "Our list of phases has no other structure of this formula, so none was compared.", "Pr is calculated as trivalent, with its 4f electrons held in the core, so their moment and levels are left out. Its PAW file is pslibrary's, regenerated with an added f projector that was set by agreement with VASP.", "Holding 4f in the core leaves false steps in formation energy from one lanthanide to the next. The energy above the hull mostly cancels these steps. A frozen 4f shell overstates the lanthanides' contraction. In our r²SCAN tests against measured cells, insulators' volumes were typically 2% too large with Pr or Nd and 1 to 2% too small with Dy to Tm, against 0.5% too large with Y, La or Lu."], "caution": "Some of these results are doubtful; see the notes after them.", "values": {"formation_energy_eV_per_atom": -0.69, "energy_above_hull_meV_per_atom": 0, "band_gap_eV": 0.0, "states_at_fermi_level_per_eV_per_atom": 0.7, "unenhanced_sommerfeld_coefficient_mJ_per_K2_per_mol_of_atoms": 1.64, "density_g_per_cm3": 5.84, "volume_Å3_per_atom": 27.23, "magnetic_order_without_4f_moments": "ferromagnetic", "kind_of_order_is_decided_in_this_method": true, "net_moment_without_4f_moments_μB_per_formula_unit": 0.75, "dimensions_of_bonding": 3, "is_polar": false, "nearest_neighbours_Å": {"Si–Si": 2.44, "Pr–Si": 3.19}, "neighbours": {"Pr1": "4 Si at 3.19 Å and 8 Pr at 3.64 Å", "Pr2": "6 Si (4 at 3.19 and 2 at 3.24 Å) and 5 Pr (4 at 3.64 and 1 at 3.93 Å)", "Si": "1 Si at 2.44 Å and 8 Pr (6 at 3.19 and 2 at 3.24 Å)"}, "lowest_mixture_of_other_formulas": [{"formula": "Pr5Si3", "space_group": "I4/mcm", "share_of_atoms": 0.533, "formation_energy_eV_per_atom": -0.652, "structure_is_from": "the Materials Project"}, {"formula": "Pr4Si3", "space_group": "I-43d", "share_of_atoms": 0.467, "formation_energy_eV_per_atom": -0.734, "structure_is_by_analogy": true}], "energy_above_that_mixture_meV_per_atom": 0}, "measured": ["Measured: density 6.044 g/cm³ (X-ray)."], "structure": {"cell": {"a": 7.865, "c": 4.402}, "sites": [["Pr", "2a", 0, 0, 0], ["Pr", "4h", 0.1767, 0.6767, 0.5], ["Si", "4g", 0.3903, 0.8903, 0]], "relaxed_in": "r²SCAN", "before_relaxation": {"source": "a calculated one from the Materials Project", "space_group": "P4/mbm", "cell": {"a": 7.85, "c": 4.411}, "sites": [["Pr", "2a", 0, 0, 0], ["Pr", "4h", 0.1767, 0.6767, 0.5], ["Si", "4g", 0.3903, 0.8903, 0]]}}, "notes_on_the_results": {"notes": ["Its only moments lie outside the 4f shells of Pr. The real crystal's order would be set by the 4f moments, which are left out.", "The relaxed crystal is itself among the listed phases, one from the Materials Project, and the Materials Project or the COD lists a sample in its space group.", "DFT often gives a metal weak moments, outside its 4f shells, that the real one lacks, so this one's may not be real.", "In its magnetic order, a distortion shifts atoms by up to 0.01 Å, which is averaged out in the structure that is given."]}, "run_times": {"relaxation_and_ground_state": ["The learned potential PET-OMat, first guess at the structure, which DFT may not use (10 atoms): 7 s on 4 vCPUs (AMD EPYC).", "Our DFT code, r²SCAN single point, 6 runs (10 atoms): from 8 s (160 k-points, light settings) to 22 s (160 k-points, spin-polarised, light settings) on 4 vCPUs (AMD EPYC), summing to 88 s.", "Our DFT code, r²SCAN single point, 6 runs (spin-polarised): from 14 s (10 atoms, 160 k-points, light settings) to 50 s (10 atoms, 350 k-points) on 16 vCPUs (AMD EPYC), summing to 2.8 min.", "Our DFT code, r²SCAN relaxation, 2 runs (10 atoms): 6 s (160 k-points, 5 steps) and 92 s (350 k-points, spin-polarised, 4 steps) on 16 vCPUs (AMD EPYC).", "Our DFT code, r²SCAN single point with band energies (10 atoms, 350 k-points, bands at 141 k-points, spin-polarised): 58 s on 16 vCPUs (AMD EPYC).", "Together these used 92 vCPU-minutes."]}}